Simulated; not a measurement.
{"series": "Monolayers of SnS's type, with Pb and X above, Pb and Se below", "what_changes": "the element X", "about": "These values are gathered from the members' own records, and the series may have further members that aren't given here. A pair of members is compared in the methods that have both. The methods disagree on it if two put it in opposite orders, each by more than any stated margin, and it's otherwise too close to tell if one is within that margin. Signs are counted likewise. A percentage is null where the mean size is within the margin. Agreement between methods doesn't show that they're right.", "quantities": [{"quantity": "the size of the polarisation along x, in pC/m", "methods_and_checks": ["Plane-wave PAW DFT in VASP, for free-standing layers with static nuclei, each in its method's own structure. Any values in HSE06 or the RPA are instead single points on the r²SCAN+rVV10 structures. Each layer's type of structure is assumed, and it may never have been made in that form. The layer has two puckered planes, in a rectangular cell of 4 atoms. Its polar shift is the metals' along x (armchair), against the chalcogens that they face across the layer. The barrier is the top of the path over the polar form, with that form's lattice held. A free lattice could instead turn its polar axis by way of the form with the shift along the diagonal, which lies far lower. Polarisations, energies and gaps weren't checked against measurements. r²SCAN+rVV10's polar displacements are 21% off those measured in bulk crystals."], "members": [{"member": "PbSe", "r²SCAN+rVV10": 0.0, "r²SCAN": 0.0, "PBEsol": 0.0, "LDA": 0.0}, {"member": "Pb₂SSe (Pb and S above, Pb and Se below)", "r²SCAN+rVV10": 97.0, "r²SCAN": 122.0, "HSE06": 96.0, "PBEsol": 0.0, "LDA": 0.0}], "agreement": {"margin": 2.0, "all methods": {"on_each_member's_sign": {"agree": 0, "disagree": 0, "too_close_to_tell": 2}, "on_each_pair's_order": {"agree": 0, "disagree": 0, "too_close_to_tell": 1}}, "r²SCAN against r²SCAN+rVV10": {"on_each_member's_sign": {"agree": 1, "disagree": 0, "too_close_to_tell": 1}, "on_each_pair's_order": {"agree": 1, "disagree": 0}, "mean_difference": 12.5, "mean_absolute_difference_as_percent_of_the_mean_size": 25.8, "mean_absolute_difference_in_changes_between_members_as_percent_of_their_mean_size": 25.8}, "PBEsol against r²SCAN+rVV10": {"on_each_member's_sign": {"agree": 0, "disagree": 0, "too_close_to_tell": 2}, "on_each_pair's_order": {"agree": 0, "disagree": 0, "too_close_to_tell": 1}, "mean_difference": -48.5, "mean_absolute_difference_as_percent_of_the_mean_size": 100.0, "mean_absolute_difference_in_changes_between_members_as_percent_of_their_mean_size": 100.0}, "LDA against r²SCAN+rVV10": {"on_each_member's_sign": {"agree": 0, "disagree": 0, "too_close_to_tell": 2}, "on_each_pair's_order": {"agree": 0, "disagree": 0, "too_close_to_tell": 1}, "mean_difference": -48.5, "mean_absolute_difference_as_percent_of_the_mean_size": 100.0, "mean_absolute_difference_in_changes_between_members_as_percent_of_their_mean_size": 100.0}}}, {"quantity": "the energy with no polar shift over the polar form's, on that form's lattice, in meV per cell", "methods_and_checks": ["Plane-wave PAW DFT in VASP, for free-standing layers with static nuclei, each in its method's own structure. Any values in HSE06 or the RPA are instead single points on the r²SCAN+rVV10 structures. Each layer's type of structure is assumed, and it may never have been made in that form. The layer has two puckered planes, in a rectangular cell of 4 atoms. Its polar shift is the metals' along x (armchair), against the chalcogens that they face across the layer. The barrier is the top of the path over the polar form, with that form's lattice held. A free lattice could instead turn its polar axis by way of the form with the shift along the diagonal, which lies far lower. Polarisations, energies and gaps weren't checked against measurements. r²SCAN+rVV10's polar displacements are 21% off those measured in bulk crystals."], "members": [{"member": "PbSe", "r²SCAN+rVV10": 0.0, "r²SCAN": 0.0, "PBEsol": 0.0, "LDA": 0.0}, {"member": "Pb₂SSe (Pb and S above, Pb and Se below)", "r²SCAN+rVV10": 3.08, "r²SCAN": 8.16, "PBEsol": 0.0, "LDA": 0.0, "HSE06": 4.63}], "agreement": {"margin": 0.5, "all methods": {"on_each_member's_sign": {"agree": 0, "disagree": 0, "too_close_to_tell": 2}, "on_each_pair's_order": {"agree": 0, "disagree": 0, "too_close_to_tell": 1}}, "r²SCAN against r²SCAN+rVV10": {"on_each_member's_sign": {"agree": 1, "disagree": 0, "too_close_to_tell": 1}, "on_each_pair's_order": {"agree": 1, "disagree": 0}, "mean_difference": 2.54, "mean_absolute_difference_as_percent_of_the_mean_size": 164.9, "mean_absolute_difference_in_changes_between_members_as_percent_of_their_mean_size": 164.9}, "PBEsol against r²SCAN+rVV10": {"on_each_member's_sign": {"agree": 0, "disagree": 0, "too_close_to_tell": 2}, "on_each_pair's_order": {"agree": 0, "disagree": 0, "too_close_to_tell": 1}, "mean_difference": -1.54, "mean_absolute_difference_as_percent_of_the_mean_size": 100.0, "mean_absolute_difference_in_changes_between_members_as_percent_of_their_mean_size": 100.0}, "LDA against r²SCAN+rVV10": {"on_each_member's_sign": {"agree": 0, "disagree": 0, "too_close_to_tell": 2}, "on_each_pair's_order": {"agree": 0, "disagree": 0, "too_close_to_tell": 1}, "mean_difference": -1.54, "mean_absolute_difference_as_percent_of_the_mean_size": 100.0, "mean_absolute_difference_in_changes_between_members_as_percent_of_their_mean_size": 100.0}}}, {"quantity": "the polar shift along x, in Å", "methods_and_checks": ["Plane-wave PAW DFT in VASP, for free-standing layers with static nuclei, each in its method's own structure. Any values in HSE06 or the RPA are instead single points on the r²SCAN+rVV10 structures. Each layer's type of structure is assumed, and it may never have been made in that form. The layer has two puckered planes, in a rectangular cell of 4 atoms. Its polar shift is the metals' along x (armchair), against the chalcogens that they face across the layer. The barrier is the top of the path over the polar form, with that form's lattice held. A free lattice could instead turn its polar axis by way of the form with the shift along the diagonal, which lies far lower. Polarisations, energies and gaps weren't checked against measurements. r²SCAN+rVV10's polar displacements are 21% off those measured in bulk crystals."], "members": [{"member": "PbSe", "r²SCAN+rVV10": -0.001, "r²SCAN": -0.003, "PBEsol": 0.0, "LDA": 0.0}, {"member": "Pb₂SSe (Pb and S above, Pb and Se below)", "r²SCAN+rVV10": 0.126, "r²SCAN": 0.164, "PBEsol": 0.004, "LDA": 0.0}], "agreement": {"margin": 0.01, "all methods": {"on_each_member's_sign": {"agree": 0, "disagree": 0, "too_close_to_tell": 2}, "on_each_pair's_order": {"agree": 0, "disagree": 0, "too_close_to_tell": 1}}, "r²SCAN against r²SCAN+rVV10": {"on_each_member's_sign": {"agree": 1, "disagree": 0, "too_close_to_tell": 1}, "on_each_pair's_order": {"agree": 1, "disagree": 0}, "mean_difference": 0.018, "mean_absolute_difference_as_percent_of_the_mean_size": 31.5, "mean_absolute_difference_in_changes_between_members_as_percent_of_their_mean_size": 31.5}, "PBEsol against r²SCAN+rVV10": {"on_each_member's_sign": {"agree": 0, "disagree": 0, "too_close_to_tell": 2}, "on_each_pair's_order": {"agree": 0, "disagree": 0, "too_close_to_tell": 1}, "mean_difference": -0.0605, "mean_absolute_difference_as_percent_of_the_mean_size": 96.9, "mean_absolute_difference_in_changes_between_members_as_percent_of_their_mean_size": 96.9}, "LDA against r²SCAN+rVV10": {"on_each_member's_sign": {"agree": 0, "disagree": 0, "too_close_to_tell": 2}, "on_each_pair's_order": {"agree": 0, "disagree": 0, "too_close_to_tell": 1}, "mean_difference": -0.0625, "mean_absolute_difference_as_percent_of_the_mean_size": 100.0, "mean_absolute_difference_in_changes_between_members_as_percent_of_their_mean_size": 100.0}}}, {"quantity": "the gap, in eV", "methods_and_checks": ["Plane-wave PAW DFT in VASP, for free-standing layers with static nuclei, each in its method's own structure. Any values in HSE06 or the RPA are instead single points on the r²SCAN+rVV10 structures. Each layer's type of structure is assumed, and it may never have been made in that form. The layer has two puckered planes, in a rectangular cell of 4 atoms. Its polar shift is the metals' along x (armchair), against the chalcogens that they face across the layer. The barrier is the top of the path over the polar form, with that form's lattice held. A free lattice could instead turn its polar axis by way of the form with the shift along the diagonal, which lies far lower. Polarisations, energies and gaps weren't checked against measurements. r²SCAN+rVV10's polar displacements are 21% off those measured in bulk crystals."], "members": [{"member": "PbSe", "r²SCAN+rVV10": 1.656, "r²SCAN": 1.695, "PBEsol": 1.145, "LDA": 1.056, "HSE06": 1.859}, {"member": "Pb₂SSe (Pb and S above, Pb and Se below)", "r²SCAN+rVV10": 1.812, "r²SCAN": 1.865, "PBEsol": 1.254, "LDA": 1.178, "HSE06": 2.042}], "agreement": {"margin": 0.02, "all methods": {"on_each_member's_sign": {"agree": 2, "disagree": 0}, "on_each_pair's_order": {"agree": 1, "disagree": 0}}, "r²SCAN against r²SCAN+rVV10": {"on_each_member's_sign": {"agree": 2, "disagree": 0}, "on_each_pair's_order": {"agree": 1, "disagree": 0}, "mean_difference": 0.046, "mean_absolute_difference_as_percent_of_the_mean_size": 2.7, "mean_absolute_difference_in_changes_between_members_as_percent_of_their_mean_size": 9.0}, "PBEsol against r²SCAN+rVV10": {"on_each_member's_sign": {"agree": 2, "disagree": 0}, "on_each_pair's_order": {"agree": 1, "disagree": 0}, "mean_difference": -0.534, "mean_absolute_difference_as_percent_of_the_mean_size": 30.8, "mean_absolute_difference_in_changes_between_members_as_percent_of_their_mean_size": 30.1}, "LDA against r²SCAN+rVV10": {"on_each_member's_sign": {"agree": 2, "disagree": 0}, "on_each_pair's_order": {"agree": 1, "disagree": 0}, "mean_difference": -0.617, "mean_absolute_difference_as_percent_of_the_mean_size": 35.6, "mean_absolute_difference_in_changes_between_members_as_percent_of_their_mean_size": 21.8}, "HSE06 against r²SCAN+rVV10": {"on_each_member's_sign": {"agree": 2, "disagree": 0}, "on_each_pair's_order": {"agree": 1, "disagree": 0}, "mean_difference": 0.216, "mean_absolute_difference_as_percent_of_the_mean_size": 12.5, "mean_absolute_difference_in_changes_between_members_as_percent_of_their_mean_size": 17.3}}}]}